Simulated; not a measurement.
{"formula": "Ca4Cu3Ga", "space_group": "Pmm2", "property": "relaxed structure and formation energy", "method": {"name": "r²SCAN", "program": "dft", "known_error": "On alloys and other crystals with few anions or none in our tests, it missed measured formation enthalpies by 0.05 eV per atom and volumes by 1.5% on average. Its competing phases and elements may have used one too. Put on one zero, their energies agreed within 0.13 meV per atom in nine of ten, but about one magnetic run in fifty ended in another state."}, "notes": ["A learned potential took the relaxation's first steps, and DFT finished it. No distortion of lower symmetry was looked for, except any that an order of spins or orbitals brings, so the crystal may be unstable against one.", "The hull is built from a list of measured and predicted phases of these elements, in the same method. Most of those were relaxed by a learned potential and then loosely by DFT, which in a few left the potential's cell as it was.", "In our tests the cohesive energies of 22 transition metals missed by 0.4 eV per atom on average, and a compound carries its elements' errors in proportion.", "The states at the Fermi level are averaged over about 0.1 eV.", "A label such as Ca1 counts that element's sites, in the structure's order.", "The formation energy is relative to fcc Ca, fcc Cu and α-Ga.", "Our list of phases has no other structure of this formula, so none was compared."], "structure": {"cell": {"a": 4.229, "b": 4.24, "c": 10.876}, "sites": [["Ca", "1a", 0, 0, 0], ["Ca", "1b", 0, 0.5, 0.2931], ["Ca", "1c", 0.5, 0, 0.5049], ["Ca", "1d", 0.5, 0.5, 0.784], ["Cu", "1a", 0, 0, 0.6997], ["Cu", "1b", 0, 0.5, 0.5886], ["Cu", "1c", 0.5, 0, 0.2036], ["Ga", "1d", 0.5, 0.5, 0.0858]], "relaxed_in": "r²SCAN", "before_relaxation": {"source": "a calculated one from the Alexandria database", "space_group": "Pmm2", "cell": {"a": 4.204, "b": 4.31, "c": 10.911}, "sites": [["Ca", "1a", 0, 0, 0], ["Ca", "1b", 0, 0.5, 0.2928], ["Ca", "1c", 0.5, 0, 0.5038], ["Ca", "1d", 0.5, 0.5, 0.784], ["Cu", "1a", 0, 0, 0.702], ["Cu", "1b", 0, 0.5, 0.5851], ["Cu", "1c", 0.5, 0, 0.2043], ["Ga", "1d", 0.5, 0.5, 0.0857]]}}, "values": {"formation_energy_eV_per_atom": -0.196, "energy_above_hull_meV_per_atom": 28, "cohesive_energy_eV_per_atom": 3.05, "band_gap_eV": 0.0, "states_at_fermi_level_per_eV_per_atom": 0.6, "unenhanced_sommerfeld_coefficient_mJ_per_K2_per_mol_of_atoms": 1.41, "density_g_per_cm3": 3.58, "volume_Å3_per_atom": 24.38, "magnetic_order": "none", "dimensions_of_bonding": 3, "is_polar": true, "nearest_neighbours_Å": {"Cu–Cu": 2.44, "Cu–Ga": 2.48, "Ca–Cu": 2.99, "Ca–Ga": 3.09}, "neighbours": {"Ca1": "3 Cu (2 at 3.06 and 1 at 3.27 Å), 4 Ga at 3.14 Å and 6 Ca (4 at 3.81 and 2 at 3.83 Å)", "Ca2": "2 Ga at 3.09 Å, 5 Cu (4 at 3.15 and 1 at 3.21 Å) and 6 Ca (4 at 3.78 and 2 at 3.83 Å)", "Ca3": "7 Cu (2 at 2.99, 4 at 3.13 and 1 at 3.28 Å) and 6 Ca (2 at 3.70 and 4 at 3.78 Å)", "Ca4": "6 Cu (2 at 3.00 and 4 at 3.13 Å), 1 Ga at 3.28 Å and 6 Ca (2 at 3.70 and 4 at 3.81 Å)", "Cu1 and Cu2": "2 Cu at 2.44 Å (121° apart) and 7 Ca at 2.99 to 3.27 Å", "Cu3": "2 Ga at 2.48 Å (118° apart) and 7 Ca (2 at 3.06, 4 at 3.15 and 1 at 3.28 Å)", "Ga": "2 Cu at 2.48 Å (118° apart) and 7 Ca (2 at 3.09, 4 at 3.14 and 1 at 3.28 Å)"}, "lowest_mixture_of_other_formulas": [{"formula": "CaCu", "space_group": "P2_1/m", "share_of_atoms": 0.446, "formation_energy_eV_per_atom": -0.108, "structure_is_from": "the Materials Project"}, {"formula": "Ca2Cu2Ga", "space_group": "Immm", "share_of_atoms": 0.38, "formation_energy_eV_per_atom": -0.297, "structure_is_from": "the Materials Project"}, {"formula": "Ca28Ga11", "space_group": "Imm2", "share_of_atoms": 0.174, "formation_energy_eV_per_atom": -0.362, "structure_is_from": "the Materials Project"}], "energy_above_that_mixture_meV_per_atom": 28}, "notes_on_the_results": {"notes": ["The relaxed crystal is itself among the listed phases, one from Alexandria.", "No lower state came from starting with parallel or opposed spins."]}, "run_times": {"relaxation_and_ground_state": ["The learned potential PET-MAD, first guess at the structure, which DFT may not use (8 atoms): 16 s on 4 vCPUs (AMD EPYC).", "r²SCAN single point, 11 runs (8 atoms): from 16 s (196 k-points, light settings) to 62 s (196 k-points, spin-polarised, light settings) on 4 vCPUs (AMD EPYC), summing to 8.3 min.", "r²SCAN relaxation (8 atoms, 196 k-points, 6 steps): 18 s on 16 vCPUs (AMD EPYC).", "r²SCAN single point with band energies (8 atoms, 240 k-points, bands at 219 k-points): 17 s on 16 vCPUs (AMD EPYC).", "Together these used 44 vCPU-minutes."]}}